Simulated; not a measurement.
{"formula": "SrO", "space_group": "Fm-3m", "property": "phonon-limited carrier mobility", "of": {"carriers": "electrons"}, "method": {"name": "Iterated Boltzmann equation with all phonons and electron–phonon matrix elements in PBEsol at the structure given, dipoles and quadrupoles included, on bands that our own script fitted to HSE06's, without spin–orbit coupling", "program": "ABINIT 10.8.3, and our DFT code for HSE06's bands", "known_error": "It leaves out defects, dopants, polarons and two-phonon scattering, and in our tests ten mobilities of crystals without oxygen came out 0.7 to 3.2 times those measured, and those of KTaO₃'s and anatase's electrons, which lie in bands of d states, five and eight times."}, "notes": ["The remaining notes are on the crystal's structure and ground state.", "The gap in r²SCAN is typically 20 to 30% too narrow, by our tests."], "caution": "Some of these results are doubtful; see the notes after them.", "structure": {"cell": {"a": 5.16}, "sites": [["Sr", "4a", 0, 0, 0], ["O", "4b", 0.5, 0.5, 0.5]], "relaxed_in": "r²SCAN", "starting_structure": "a measured one from the Crystallography Open Database"}, "values": {"drift_mobility_300K_cm2_per_V_s": 61, "weighted_mobility_300K_cm2_per_V_s": 78, "diffusion_coefficient_300K_cm2_per_s": 1.6, "momentum_relaxation_time_300K_fs": 18, "acoustic_branches_share_of_resistance_to_nearest_5_percent": 5, "conductivity_mass_300K_in_electron_masses": 0.52, "density_of_states_mass_of_all_valleys_300K_in_electron_masses": 1.2, "effective_density_of_states_300K_1e19_per_cm3": 3.2, "modelled_seebeck_coefficient_at_1e18_per_cm3_300K_microvolt_per_K": -460, "modelled_highest_power_factor_300K_microwatt_per_cm_K2": 8.1, "electronic_permittivity": 3.4, "static_permittivity": 20.9, "highest_phonon_energy_meV": 58}, "measured": ["The measured static permittivity is 13.3, at 273 K, by dielectric measurement at 2 MHz (quoted by Young and Frederikse, Journal of Physical and Chemical Reference Data, 1973).", "The measured electronic permittivity is 3.46 (quoted on the web site homepages.ucl.ac.uk).", "A static permittivity can change greatly with temperature where a phonon is soft."], "ground_state": {"method": "r²SCAN", "program": "our DFT code", "energy_above_hull_meV_per_atom": 0, "magnetic_order": "none"}, "notes_on_the_results": {"notes": ["The electrons lie in three valleys at X.", "The permittivities are PBEsol's, with its gap widened by 1.58 eV, as much as HSE06 widens it between PBEsol's edges. 1/ε∞ − 1/ε₀, together with the polar phonons' energy, sets how strongly those of long wavelength scatter. At shorter wavelengths the scattering keeps more of PBEsol's own screening.", "The Seebeck coefficient and the power factor are from a model with these carriers alone, in which the conductivity is a power of the energy, fitted to the Boltzmann equation's solution. The power factor is the highest within the doping that the model covers, at about 3 × 10¹⁹ per cm³. The model leaves out scattering by dopants, screening by their carriers, and phonon drag. In our tests on 19 samples of seven crystals, within the doping that it covers, it gave 0.3 to 1.4 times the measured Seebeck coefficients, and typically 0.8 times. It gave 1.2 to 6 times four measured power factors. Whether a crystal with so wide a gap can be doped that far isn't calculated.", "With PBEsol's own bands (conductivity mass 0.53 mₑ) and electronic permittivity (3.8), the mobility would be about 1.2 times as high. With a third as many wavevectors for the carriers, the mobility is 3% lower.", "So large a static permittivity rests on soft harmonic phonons, in a functional that didn't relax the structure, and may be far off. Seven such crystals got 0.5 to 4.7 times their measured values, and typically 1.2 times.", "The remaining notes are on the crystal's structure and ground state.", "Learned potentials relaxed some other structures of this formula and put them higher, and DFT didn't calculate them, so one may still be lower."]}, "run_times": {"this_property": ["ABINIT, PBEsol search for band valleys with its ground state (2 atoms): 34 s on 32 vCPUs (Intel Xeon).", "ABINIT, PBEsol DFPT electron–phonon coupling with its ground state and iterative Boltzmann mobilities (2 atoms, 5×5×5 q-mesh, k-meshes up to 52×52×52 near the band edge): 16 min on 32 vCPUs (AMD EPYC)."]}}